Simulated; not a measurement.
{"formula": "LaPtGa2Al", "space_group": "Imm2", "property": "Bader charges", "method": {"name": "r²SCAN, with Bader's analysis of the density", "program": "our DFT code", "known_error": "In our tests on over 100 crystals, our DFT code's and VASP's mean charges of an element differed by 0.01 e in the median, and by about 0.3 e at most, in perchlorates, where our DFT code's match a calculation with all the electrons."}, "notes": ["Sites are numbered by element in the order of the structure's list, and are given only where an element's atoms differ by 0.05 e or more.", "A Bader charge is not an oxidation state: in a salt it's usually smaller, and in an alloy it also counts how the atoms share the space.", "Our own script averages the atoms' charges, and gives any maximum of the density on a bond between two like atoms of a non-metal or metalloid to those atoms.", "Electrons between the atoms, as in an electride, count as an atom's unless the density has a maximum there.", "The values leave out spin–orbit coupling."], "structure": {"cell": {"a": 4.287, "b": 4.359, "c": 10.728}, "sites": [["La", "2a", 0, 0, 0], ["Pt", "2a", 0, 0, 0.3589], ["Ga", "2a", 0, 0, 0.5919], ["Ga", "2b", 0, 0.5, 0.2413], ["Al", "2b", 0, 0.5, 0.7434]], "relaxed_in": "r²SCAN", "starting_structure": "a calculated one from the Alexandria database"}, "values": {"mean_charges_e": {"La": 1.55, "Pt": -2.28, "Ga": -0.33, "Al": 1.4}, "charges_of_unlike_sites_e": {"Ga1": -0.74, "Ga2": 0.08}, "mean_basin_volumes_Å3": {"La": 22.2, "Pt": 29.6, "Ga": 19.0, "Al": 10.4}}, "ground_state": {"method": "r²SCAN", "program": "our DFT code", "energy_above_hull_meV_per_atom": 20, "magnetic_order": "none"}, "run_times": {"this_property": ["Our DFT code, r²SCAN single point with Bader charges (5 atoms, 864 k-points): 33 s on 4 vCPUs (AMD EPYC)."]}}